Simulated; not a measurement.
{"formula": "CaY2VO6", "space_group": "P1", "property": "electric field gradients and quadrupole couplings", "method": {"name": "r²SCAN+U (U = 1 eV on V)", "program": "dft", "known_error": "In our tests on 74 crystals, none a known magnet or with a U, 83 quadrupole couplings lay typically 10% from the measured ones, but small ones can be far off, and in four salts with nearly degenerate d orbitals Fe's Mössbauer splittings were mostly 1.6 to 3 times too large."}, "notes": ["The gradients are for atoms at rest. Vzz is the tensor's principal value of largest size. A coupling is the size of eQVzz/h, for the isotope's tabulated quadrupole moment Q (Stone, IAEA, INDC(NDS)-0833, 2021). A site's number counts its element's sites in the structure's order.", "The gradients are those of the magnetic state, whose order, uneven filling of the orbitals or slight distortion can give a site a gradient or an asymmetry that the structure's symmetry forbids. Where it makes a site's atoms differ, the largest is given. An NQR line leaves out the hyperfine field of that order, which would split it.", "The remaining notes are on the crystal's structure and ground state.", "r²SCAN+U can choose the wrong magnetic order, or give one to a crystal that really has none.", "A U can give moments to a compound with one d electron that really has none, as it does the metal SrVO₃, and VO₂, whose ions really pair."], "caution": "Some of these results are doubtful; see the notes after them.", "structure": {"cell": {"a": 5.537, "b": 5.591, "c": 5.771, "alpha": 91.2, "beta": 117.74, "gamma": 119.62}, "sites": [["Ca", "1a", 0, 0, 0], ["Y", "1a", 0.5514, 0.273, 0.8287], ["Y", "1a", 0.5636, 0.7853, 0.3396], ["V", "1a", 0.976, 0.4855, 0.4646], ["O", "1a", 0.0673, 0.3938, 0.1976], ["O", "1a", 0.0703, 0.2265, 0.6615], ["O", "1a", 0.442, 0.8372, 0.6651], ["O", "1a", 0.5185, 0.1246, 0.1876], ["O", "1a", 0.8072, 0.675, 0.192], ["O", "1a", 0.8353, 0.5899, 0.6559]], "relaxed_in": "r²SCAN+U (U = 1 eV on V)", "starting_structure": "a calculated one from the Alexandria database"}, "values": {"sites": {"Ca": {"Vzz_1e21_V_per_m2": 2.41, "asymmetry": 0.24, "isotope": "43Ca", "quadrupole_coupling_size_MHz": 2.38, "highest_NQR_line_MHz": 0.506}, "Y1": {"Vzz_1e21_V_per_m2": 3.57, "asymmetry": 0.92}, "Y2": {"Vzz_1e21_V_per_m2": 11.2, "asymmetry": 0.21}, "V": {"Vzz_1e21_V_per_m2": 6.1, "asymmetry": 0.06, "Vzz_axis": "towards a neighbouring O", "isotope": "51V", "quadrupole_coupling_size_MHz": 7.66, "highest_NQR_line_MHz": 1.64}, "O1": {"Vzz_1e21_V_per_m2": -2.54, "asymmetry": 0.98, "isotope": "17O", "quadrupole_coupling_size_MHz": 1.57, "highest_NQR_line_MHz": 0.417}, "O2": {"Vzz_1e21_V_per_m2": 3.07, "asymmetry": 0.58, "isotope": "17O", "quadrupole_coupling_size_MHz": 1.9, "highest_NQR_line_MHz": 0.539}, "O3": {"Vzz_1e21_V_per_m2": 3.21, "asymmetry": 0.85, "isotope": "17O", "quadrupole_coupling_size_MHz": 1.99, "highest_NQR_line_MHz": 0.539}, "O4": {"Vzz_1e21_V_per_m2": 3.41, "asymmetry": 0.77, "isotope": "17O", "quadrupole_coupling_size_MHz": 2.11, "highest_NQR_line_MHz": 0.581}, "O5": {"Vzz_1e21_V_per_m2": 3.27, "asymmetry": 0.75, "isotope": "17O", "quadrupole_coupling_size_MHz": 2.02, "highest_NQR_line_MHz": 0.558}, "O6": {"Vzz_1e21_V_per_m2": 1.12, "asymmetry": 0.45, "isotope": "17O", "quadrupole_coupling_size_MHz": 0.691, "highest_NQR_line_MHz": 0.2}}}, "ground_state": {"method": "r²SCAN+U", "program": "dft", "energy_above_hull_meV_per_atom": 104, "magnetic_order": "ferromagnetic", "kind_of_order_is_decided_in_this_method": false}, "notes_on_the_results": {"notes": ["By Löwdin's projections, V's d orbitals hold 3.12 electrons, and dxy + dx²−y² − (dxz + dyz)/2 − dz² is +0.61, with z along the axis of Vzz. These counts move charge from anions to cations, so they compare only between sites with like neighbours, and to about 0.03 electron. A positive imbalance makes Vzz more positive, but uneven p orbitals, which aren't counted, often outweigh it.", "Where the asymmetry is near 1, Vzz's sign and axis say little.", "The remaining notes are on the crystal's structure and ground state.", "The magnetic order is undecided, since the lowest states are too close to rank with confidence.", "The gap depends on the order: in r²SCAN+U and on the same k-points, another state, with opposed spins and no net moment, has a gap that is 0.09 eV wider.", "The electrons with a U may settle in several states, and this is the lowest that a search found in this cell."]}, "run_times": {"this_property": ["r²SCAN+U single point with electric field gradients (10 atoms, 392 k-points, spin-polarised): 51 s on 16 vCPUs (AMD EPYC).", "r²SCAN+U single point (10 atoms, 392 k-points, spin-polarised): 51 s on 16 vCPUs (AMD EPYC).", "Together these used 27 vCPU-minutes."]}}